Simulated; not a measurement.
{"material": "amorphous Zr₇₆Ni₂₄", "nominal_atomic_percent": {"Ni": 24.0, "Zr": 76.0}, "how_its_cells_were_made": "The learned potential PET-MAD-S 1.6 cooled 6 melts of about 100 atoms (starting temperature 1800 to 2100 K) at 14 to 16 K/ps, with its pressure corrected to DFT's, to 45% of their starting temperature, and then to 300 K in a few ps. VASP, in r²SCAN at one k-point, without spin, then relaxed each glass's atoms and volume at 0 K. So fast a quench leaves more disorder than a real glass has, and the composition may really crystallise or unmix.", "cell": "Number 5 of 6. One cell's values scatter about the glass's.", "atoms_in_the_cell": {"Ni": 24, "Zr": 76}, "structure": {"method": "A learned potential's quench, relaxed in r²SCAN by VASP.", "cubic_cell_side_angstrom": 12.601, "positions_angstrom": {"Ni": [[7.94, 8.67, 9.65], [10.02, 7.07, 9.03], [12.03, 4.23, 5.95], [6.78, 6.49, 5.37], [3.36, 3.44, 8.33], [9.83, 5.88, 11.88], [8.87, 11.34, 9.37], [11.45, 12.39, 8.77], [3.86, 1.61, 1.48], [7.87, 5.57, 3.0], [8.52, 5.7, 7.34], [1.74, 2.95, 1.25], [5.07, 9.04, 2.78], [11.15, 11.96, 2.12], [11.7, 9.08, 2.68], [12.03, 9.75, 11.37], [11.3, 11.71, 6.21], [3.97, 9.25, 6.59], [6.28, 12.34, 6.09], [7.61, 1.67, 6.83], [8.24, 0.59, 11.2], [5.35, 9.95, 0.13], [1.98, 3.22, 6.17], [5.69, 6.04, 12.03]], "Zr": [[11.05, 0.91, 4.22], [12.18, 6.53, 3.41], [0.88, 4.19, 8.27], [5.82, 7.14, 7.66], [11.62, 6.48, 7.08], [1.66, 5.62, 5.11], [12.09, 1.64, 7.09], [0.94, 11.16, 7.21], [1.86, 3.77, 11.19], [1.34, 8.58, 5.83], [6.54, 2.74, 2.17], [9.92, 8.43, 11.21], [7.9, 1.02, 4.3], [4.05, 11.81, 7.25], [0.38, 10.95, 0.83], [11.9, 1.59, 1.05], [9.86, 6.85, 1.67], [7.79, 6.12, 10.12], [5.37, 8.2, 10.63], [0.45, 8.34, 9.27], [2.34, 9.32, 11.79], [6.96, 3.8, 8.0], [4.84, 1.99, 6.48], [10.16, 4.24, 8.87], [4.78, 4.96, 9.83], [1.7, 0.54, 2.62], [9.16, 10.96, 3.94], [3.28, 10.64, 4.42], [3.57, 11.1, 1.38], [4.82, 0.45, 3.69], [2.7, 6.6, 7.76], [1.94, 0.88, 5.39], [4.23, 7.5, 4.79], [6.9, 3.96, 4.91], [2.05, 5.42, 1.85], [2.53, 6.55, 11.05], [9.78, 9.96, 1.16], [2.21, 0.78, 12.21], [7.49, 10.73, 11.47], [10.75, 9.86, 8.5], [12.23, 2.06, 10.44], [12.59, 7.65, 0.39], [4.34, 4.77, 6.33], [5.75, 0.57, 0.13], [8.81, 0.48, 1.32], [9.66, 3.46, 2.78], [7.57, 8.1, 3.55], [7.33, 8.05, 0.5], [4.34, 1.92, 10.31], [10.82, 8.85, 5.2], [10.58, 11.99, 11.36], [6.54, 0.37, 8.99], [7.68, 4.94, 0.55], [0.14, 10.96, 4.13], [6.33, 9.97, 5.36], [2.06, 1.22, 8.53], [3.07, 9.29, 8.89], [4.28, 11.4, 10.56], [4.21, 7.64, 0.85], [3.57, 3.22, 3.6], [9.38, 1.44, 9.0], [6.67, 10.97, 2.23], [0.92, 11.43, 10.12], [1.88, 8.56, 2.76], [6.97, 2.98, 11.03], [8.53, 8.29, 7.03], [12.01, 5.75, 10.43], [9.72, 2.92, 11.93], [4.39, 3.88, 0.26], [9.71, 3.07, 6.04], [9.51, 5.94, 5.0], [6.36, 10.16, 8.39], [8.86, 11.81, 6.82], [11.87, 4.59, 0.72], [0.22, 3.36, 3.67], [5.31, 5.62, 2.72]]}}, "density": {"method": "The volume that VASP's r²SCAN gave after the learned potential's quench.", "known_error": "Against 31 measured amorphous metals it was 3% high on average, and its root-mean-square error in a change was 9%.", "g_per_cm3": 6.92}, "resistivity": {"method": "Calculated by the Kubo–Greenwood formula, in r²SCAN without spin, by our plane-wave PAW DFT code, at 500 eV on a shifted 3×3×3 mesh. The formula's delta function is broadened to a half-width of 0.1 eV at 1/e of its height. The conductivity is averaged over the axes. The structure is VASP's relaxed one, with no thermal motion, so the temperature enters only by the Fermi function. Spin–orbit coupling, localisation beyond the cell, and a real sample's impurities, voids and surfaces are left out.", "known_error": "It narrowly missed our bar on 93 measured amorphous metals with under 40% of Mn, Fe and Co. It was about 10% low on average, and the root-mean-square error of the logarithm was 26% (32% among films), against 53% for one constant. By a split made afterwards, the 71 that are based on transition metals give 21% against 28%, with 83% of clearly different pairs in the right order, where our bar is 85%. All ten that measure over 300 µΩ cm came out at 0.4 to 0.7 of that. Only one of the 93 held nitrogen, and none was a boride or phosphide of an early transition metal.", "at_300_k_microohm_cm": 157.0, "at_other_broadenings_microohm_cm": {"0.05 eV": 167.0, "0.2 eV": 145.0, "0.4 eV": 142.0}, "notes_on_the_results": {"cautions": ["Among the checked alloys that were calculated at 100 to 200 µΩ cm, one constant did as well as this method (22%), so a small difference from another such alloy may not be real."]}}, "density_of_states": {"method": "Our sums over the same levels, in r²SCAN without spin, by our plane-wave PAW DFT code, each broadened by exp(−x²/s²) with s = 0.15 eV, and counting both spins.", "known_error": "It wasn't checked against measurements. A measured Sommerfeld coefficient is larger than the bare one, by the electrons' coupling to vibrations and spins.", "at_the_fermi_level_per_ev_and_atom": 1.0}, "run_times": ["r²SCAN ground state and Kubo–Greenwood sums in our DFT code (100 atoms): 386 s on 16 vCPUs (AMD EPYC)."]}